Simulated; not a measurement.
{"material": "Ni on BP(001)", "family": "semiconductors under one contact", "design": {"semiconductor": "BP", "face": "(001)", "contact": "Ni"}, "name": "Ni on BP(001)", "semiconductor": "BP", "semiconductor_face": "(001)", "contact": "Ni", "contact_structure": "fcc", "contact_space_group": "Fm-3m", "spin": "parallel moments", "terminating_element": null, "segregated_element": null, "method": "Periodic cells of alternating semiconductor and contact, each with two interfaces and its own orientation of the contact, which takes the strain. The learned potential PET-MAD chose each cell's endings and arrangement. Our DFT code then relaxed all but the semiconductor's middle in r²SCAN (PAW, 480 eV). A barrier joins r²SCAN's Fermi level to the bulk's HSE06 band edges through the electrostatic potential in that middle, with spin–orbit coupling in the valence edge. It and the interface energy are means of the cell's two interfaces. The interface energy is against the bulk semiconductor and the strained contact, whose strain energy is the learned potential's, at the chemical potentials given, which are in the middle of any range that is left free, and against the pure element for any added atoms. That with no reservoir has each cell at the potentials that favour it least, of those that the two crystals allow. A relaxation has settled once its forces are under 0.12 eV/Å and the next step promises under 0.03 eV, or once they are under 0.35 eV/Å and two steps have gained under 0.03 eV.", "check_against_measurements": {"summary": "The calculated electron barriers were compared with 84 published values, for cleanly laid metals and a few silicides on 16 semiconductors, and their difference between two semiconductors under one contact was 0.42 eV off (root mean square), or 0.38 eV without two partly finished cases. Diamond, SiC, GaN and ZnO were then set aside, as their barriers had been 0.6 to 1.2 eV off in separate checks of changing the contact, and on the other eleven it was 0.30 eV off, against 0.58 eV for predicting none, with barriers that were 0.16 eV too low on average, and nearly 0.4 eV on ZnS, ZnTe and CdTe. The difference between two contacts on one III–V crystal was worse than predicting none, and so was that between two nitrides or other such compounds on Si or Ge. On Ge, counting a later comparison, six of the seven contacts that were calculated under 0.35 eV measure 0.49 to 0.60. The ordered alloys, InAs, GaSb, AlSb, AlP, BP, BAs, BeTe, CdSe, the polar faces of CdS, compound contacts on any of these but Si and Ge, hole barriers, interface energies and the effect of changing the face are unchecked.", "properties": {"electron barrier": {"bar": "missed, with an error in a change of 0.42 eV, against a bar of 0.40 and 1.50 for predicting no change, once two partly finished cases are counted", "least_change_taken_as_resolved": "0.45 eV"}}, "failed": {"a barrier's change between two contacts on one III–V crystal": "an error in a change of 0.22 eV, against a bar of 0.40 and 0.17 for predicting no change", "a barrier's change between two nitrides or other such compounds on Si or Ge": "an error in a change of 0.36 eV, against a bar of 0.40 and 0.26 for predicting no change"}}, "notes": ["every interface is clean and at 0 K; the search lets the outer 3 to 4 Å of each crystal mix, which for a reactive metal can take up most or all of the contact, as that may be only 11 Å thick", "the search is short and can miss the lowest arrangement, and the barriers have no image lowering or band bending", "the k-mesh is shifted to leave out the zone's centre, so states at a band's very edge aren't sampled; a negative barrier means that the Fermi level lies in the band, and its size is rough", "VASP supplied the band edges' small steps from the k-mesh to the true extrema, and the spin–orbit shift", "the learned potential has no spin; in r²SCAN the moments were set parallel and no other order was tried, though the real crystal may be antiferromagnetic or nonmagnetic"], "caution": "Some of these results are doubtful; see the notes after them.", "electron_barrier_eV": 1.22, "hole_barrier_eV": 0.73, "hse06_band_gap_eV": 1.95, "interface_energy_J_per_m2": 1.14, "interface_energy_with_no_reservoir_J_per_m2": 1.54, "values_are": "means over the cells", "cells_without_a_result": 0, "barrier_standard_error_eV": 0.07, "barrier_standard_error_is": "from the 0.14 eV by which such a contact's cells usually scatter", "chemical_potentials_against_the_elements_eV": {"B": -0.48, "P": -0.48, "Ni": 0.0}, "cells": [{"contact_face": "(100)", "contact_strains_percent": [3.0, 3.0], "area_angstrom2": 51.3, "formula": "B45Ni64P52", "electron_barrier_eV": 1.24, "hole_barrier_eV": 0.7, "interface_energy_J_per_m2": 0.91, "rough_electron_barriers_at_the_semiconductors_upper_and_lower_faces_from_the_field_in_its_middle_eV": [1.14, 1.35], "k_mesh": [4, 4, 1], "largest_force_eV_per_angstrom": 0.071, "relaxation_settled": true, "thickest_mixed_layer_angstrom": 1.4, "contact_atoms": 64, "contact_atoms_over_3.6_angstrom_from_the_semiconductors": 39, "structure_from_the_learned_potential": {"lattice_angstrom": [[3.205, 6.409, 0.0], [-6.409, 3.205, 0.0], [-3.364, 1.026, 35.822]], "species": ["Ni", "Ni", "Ni", "Ni", "Ni", "Ni", "Ni", "Ni", "Ni", "Ni", "Ni", "Ni", "Ni", "Ni", "Ni", "Ni", "P", "P", "Ni", "Ni", "Ni", "Ni", "Ni", "Ni", "Ni", "P", "P", "P", "P", "P", "B", "B", "B", "B", "B", "P", "P", "P", "P", "P", "B", "B", "B", "B", "B", "P", "P", "P", "P", "P", "B", "B", "B", "B", "B", "P", "P", "P", "P", "P", "B", "B", "B", "B", "B", "P", "P", "P", "P", "P", "B", "B", "B", "B", "B", "P", "P", "P", "P", "P", "B", "B", "B", "B", "B", "P", "P", "P", "P", "P", "B", "B", "B", "B", "B", "P", "P", "P", "P", "P", "B", "B", "B", "B", "B", "P", "P", "P", "P", "P", "B", "B", "B", "B", "B", "P", "P", "P", "P", "Ni", "P", "Ni", "Ni", "Ni", "Ni", "Ni", "Ni", "Ni", "Ni", "Ni", "Ni", "Ni", "Ni", "Ni", "Ni", "Ni", "Ni", "Ni", "Ni", "Ni", "Ni", "Ni", "Ni", "Ni", "Ni", "Ni", "Ni", "Ni", "Ni", "Ni", "Ni", "Ni", "Ni", "Ni", "Ni", "Ni", "Ni", "Ni", "Ni", "Ni", "Ni"], "cartesian_positions_angstrom": [[0.923, 6.13, -15.631], [-2.234, 7.852, -15.629], [-1.471, 5.352, -15.608], [0.232, 0.587, -15.608], [-3.071, 2.2, -15.588], [-0.634, 2.982, -15.591], [1.73, 3.779, -15.574], [-3.86, 4.616, -15.526], [-1.382, 1.262, -14.029], [2.533, 5.396, -14.013], [-0.687, 6.922, -14.007], [-2.954, 6.406, -13.892], [-2.246, 3.745, -13.883], [0.081, 4.568, -13.863], [0.878, 2.234, -13.803], [-4.695, 3.026, -13.698], [-3.697, 4.876, -12.746], [-2.957, 1.963, -12.725], [0.693, 6.273, -12.192], [1.836, 4.061, -12.179], [-0.973, 2.626, -12.121], [3.05, 6.473, -11.995], [-1.588, 5.097, -11.905], [-1.653, 7.829, -11.777], [-5.207, 5.036, -11.339], [-4.863, 3.115, -10.3], [-1.551, 3.509, -10.274], [1.592, 5.883, -10.223], [-1.604, 6.37, -10.178], [1.64, 3.546, -10.059], [-3.189, 3.224, -9.193], [-3.206, 9.532, -9.098], [0.001, 6.347, -9.072], [-0.023, 3.284, -9.051], [-3.174, 6.438, -9.007], [-3.16, 1.605, -8.019], [-0.029, 1.592, -8.015], [-3.229, 4.793, -7.963], [-3.166, 8.014, -7.873], [-0.02, 4.819, -7.859], [-4.832, 4.796, -6.836], [-1.595, 1.607, -6.831], [-1.553, 8.019, -6.805], [-1.634, 4.807, -6.782], [1.61, 4.81, -6.769], [-4.797, 3.208, -5.676], [1.597, 3.192, -5.674], [1.607, 6.422, -5.668], [-1.608, 3.199, -5.671], [-1.601, 6.416, -5.666], [0.003, 6.41, -4.532], [-3.203, 3.206, -4.532], [-3.208, 6.411, -4.534], [0.006, 0.002, -4.536], [-0.004, 3.201, -4.535], [-3.205, 1.602, -3.399], [-3.205, 4.807, -3.399], [-3.205, 8.012, -3.399], [0.0, 1.602, -3.399], [0.0, 4.807, -3.399], [1.602, 4.807, -2.266], [-1.602, 1.602, -2.266], [-1.602, 4.807, -2.266], [-1.602, 8.012, -2.266], [-4.807, 4.807, -2.266], [1.602, 6.409, -1.133], [-1.602, 3.205, -1.133], [-1.602, 6.409, -1.133], [-4.807, 3.205, -1.133], [1.602, 3.205, -1.133], [-3.205, 6.409, 0.0], [0.0, 0.0, 0.0], [0.0, 3.205, 0.0], [0.0, 6.409, 0.0], [-3.205, 3.205, 0.0], [-3.205, 8.012, 1.133], [0.0, 1.602, 1.133], [0.0, 4.807, 1.133], [-3.205, 1.602, 1.133], [-3.205, 4.807, 1.133], [-1.602, 4.807, 2.266], [-1.602, 8.012, 2.266], [-4.807, 4.807, 2.266], [1.602, 4.807, 2.266], [-1.602, 1.602, 2.266], [-1.602, 6.409, 3.399], [-4.807, 3.205, 3.399], [1.602, 3.205, 3.399], [1.602, 6.409, 3.399], [-1.602, 3.205, 3.399], [0.0, 3.197, 4.538], [-0.001, 6.403, 4.53], [-3.204, 3.21, 4.53], [-3.205, 6.417, 4.538], [-0.0, -0.001, 4.532], [-0.0, 4.8, 5.671], [-3.206, 1.602, 5.652], [-3.206, 4.813, 5.67], [-3.21, 8.022, 5.679], [0.003, 1.59, 5.677], [-1.593, 8.045, 6.789], [-1.614, 1.567, 6.787], [-1.604, 4.807, 6.799], [-4.799, 4.804, 6.822], [1.592, 4.808, 6.823], [-1.587, 6.449, 7.899], [-1.622, 3.163, 7.896], [-4.809, 6.408, 7.968], [1.576, 6.391, 7.971], [-4.783, 3.221, 7.97], [-0.001, -0.001, 9.052], [-0.091, 3.163, 9.071], [-3.12, 6.447, 9.075], [-3.164, 3.188, 9.104], [-0.043, 6.422, 9.104], [-0.457, 4.803, 10.156], [-2.751, 4.806, 10.157], [-0.136, 1.549, 10.21], [-3.075, 8.06, 10.213], [1.595, 3.217, 10.345], [-0.004, 8.009, 10.358], [-1.614, 8.623, 11.772], [-1.6, 1.004, 11.771], [-0.743, 6.344, 11.938], [-2.472, 3.282, 11.942], [-5.552, 4.78, 12.066], [2.334, 4.847, 12.068], [-3.239, 5.621, 12.077], [0.02, 4.006, 12.085], [-3.21, 1.608, 13.615], [-0.007, 0.007, 13.613], [-2.39, 7.22, 13.656], [-0.83, 2.406, 13.662], [-1.611, 4.816, 13.664], [-4.029, 3.942, 13.664], [0.811, 5.688, 13.665], [1.597, 3.21, 13.724], [2.404, 4.833, 15.294], [0.788, 1.586, 15.291], [-2.413, 3.2, 15.303], [-0.012, 4.031, 15.294], [-0.809, 6.431, 15.306], [-3.206, 5.603, 15.302], [-1.612, 8.806, 15.306], [-1.609, 0.815, 15.314], [-0.794, 2.423, 16.929], [0.0, -0.002, 16.951], [-4.02, 4.002, 16.941], [-3.216, 1.611, 16.959], [0.795, 5.615, 16.95], [1.589, 3.211, 16.934], [-2.42, 7.215, 16.954], [-1.607, 4.816, 16.942], [-1.578, 0.836, 18.563], [2.388, 4.811, 18.594], [-4.813, 2.405, 18.615], [-0.81, 6.415, 18.589], [-0.012, 4.011, 18.602], [0.779, 1.604, 18.589], [-3.23, 5.588, 18.568], [-2.392, 3.214, 18.58]]}, "structure_relaxed_in_r2scan": {"lattice_angstrom": [[3.205, 6.409, 0.0], [-6.409, 3.205, 0.0], [-3.375, 1.039, 35.996]], "species": ["Ni", "Ni", "Ni", "Ni", "Ni", "Ni", "Ni", "Ni", "Ni", "Ni", "Ni", "Ni", "Ni", "Ni", "Ni", "Ni", "P", "P", "Ni", "Ni", "Ni", "Ni", "Ni", "Ni", "Ni", "P", "P", "P", "P", "P", "B", "B", "B", "B", "B", "P", "P", "P", "P", "P", "B", "B", "B", "B", "B", "P", "P", "P", "P", "P", "B", "B", "B", "B", "B", "P", "P", "P", "P", "P", "B", "B", "B", "B", "B", "P", "P", "P", "P", "P", "B", "B", "B", "B", "B", "P", "P", "P", "P", "P", "B", "B", "B", "B", "B", "P", "P", "P", "P", "P", "B", "B", "B", "B", "B", "P", "P", "P", "P", "P", "B", "B", "B", "B", "B", "P", "P", "P", "P", "P", "B", "B", "B", "B", "B", "P", "P", "P", "P", "Ni", "P", "Ni", "Ni", "Ni", "Ni", "Ni", "Ni", "Ni", "Ni", "Ni", "Ni", "Ni", "Ni", "Ni", "Ni", "Ni", "Ni", "Ni", "Ni", "Ni", "Ni", "Ni", "Ni", "Ni", "Ni", "Ni", "Ni", "Ni", "Ni", "Ni", "Ni", "Ni", "Ni", "Ni", "Ni", "Ni", "Ni", "Ni", "Ni", "Ni", "Ni"], "cartesian_positions_angstrom": [[0.935, 6.123, -15.662], [-2.223, 7.853, -15.664], [-1.434, 5.34, -15.652], [0.236, 0.58, -15.641], [-3.058, 2.176, -15.628], [-0.628, 2.962, -15.626], [1.734, 3.77, -15.62], [-3.857, 4.589, -15.607], [-1.383, 1.252, -14.052], [2.548, 5.38, -14.029], [-0.686, 6.912, -14.002], [-2.96, 6.344, -13.995], [-2.246, 3.753, -13.902], [0.105, 4.552, -13.884], [0.891, 2.214, -13.831], [-4.664, 3.023, -13.723], [-3.667, 4.902, -12.69], [-2.937, 1.94, -12.707], [0.733, 6.227, -12.202], [1.919, 3.99, -12.222], [-0.959, 2.596, -12.131], [3.069, 6.476, -12.029], [-1.587, 5.073, -11.854], [-1.639, 7.855, -11.76], [-5.201, 5.028, -11.323], [-4.88, 3.124, -10.264], [-1.549, 3.464, -10.261], [1.58, 5.902, -10.188], [-1.607, 6.399, -10.155], [1.62, 3.576, -10.046], [-3.195, 3.217, -9.18], [-3.214, 9.539, -9.072], [-0.007, 6.354, -9.051], [-0.035, 3.297, -9.03], [-3.186, 6.446, -9.007], [-3.17, 1.607, -7.994], [-0.028, 1.602, -7.995], [-3.232, 4.799, -7.962], [-3.173, 8.011, -7.861], [-0.031, 4.826, -7.84], [-4.831, 4.8, -6.832], [-1.598, 1.608, -6.824], [-1.56, 8.019, -6.795], [-1.642, 4.809, -6.772], [1.606, 4.811, -6.76], [-4.8, 3.211, -5.672], [1.596, 3.195, -5.668], [1.603, 6.421, -5.662], [-1.613, 3.199, -5.665], [-1.604, 6.415, -5.656], [0.001, 6.41, -4.528], [-3.207, 3.206, -4.529], [-3.209, 6.412, -4.53], [0.003, 0.003, -4.534], [-0.004, 3.201, -4.534], [-3.205, 1.602, -3.399], [-3.205, 4.807, -3.399], [-3.205, 8.012, -3.399], [0.0, 1.602, -3.399], [0.0, 4.807, -3.399], [1.602, 4.807, -2.266], [-1.602, 1.602, -2.266], [-1.602, 4.807, -2.266], [-1.602, 8.012, -2.266], [-4.807, 4.807, -2.266], [1.602, 6.409, -1.133], [-1.602, 3.205, -1.133], [-1.602, 6.409, -1.133], [-4.807, 3.205, -1.133], [1.602, 3.205, -1.133], [-3.205, 6.409, 0.0], [0.0, 0.0, 0.0], [0.0, 3.205, 0.0], [0.0, 6.409, 0.0], [-3.205, 3.205, 0.0], [-3.205, 8.012, 1.133], [0.0, 1.602, 1.133], [0.0, 4.807, 1.133], [-3.205, 1.602, 1.133], [-3.205, 4.807, 1.133], [-1.602, 4.807, 2.266], [-1.602, 8.012, 2.266], [-4.807, 4.807, 2.266], [1.602, 4.807, 2.266], [-1.602, 1.602, 2.266], [-1.602, 6.409, 3.399], [-4.807, 3.205, 3.399], [1.602, 3.205, 3.399], [1.602, 6.409, 3.399], [-1.602, 3.205, 3.399], [0.001, 3.199, 4.533], [-0.001, 6.404, 4.524], [-3.204, 3.21, 4.523], [-3.206, 6.416, 4.533], [-0.0, -0.001, 4.53], [0.001, 4.8, 5.661], [-3.205, 1.603, 5.638], [-3.207, 4.815, 5.661], [-3.21, 8.021, 5.671], [0.005, 1.593, 5.669], [-1.589, 8.041, 6.774], [-1.617, 1.573, 6.773], [-1.604, 4.808, 6.777], [-4.796, 4.806, 6.814], [1.59, 4.808, 6.814], [-1.576, 6.443, 7.87], [-1.632, 3.172, 7.868], [-4.809, 6.409, 7.949], [1.579, 6.399, 7.947], [-4.785, 3.217, 7.948], [-0.001, 0.001, 9.035], [-0.112, 3.168, 9.044], [-3.097, 6.447, 9.046], [-3.167, 3.187, 9.08], [-0.04, 6.428, 9.081], [-0.45, 4.805, 10.132], [-2.758, 4.81, 10.133], [-0.134, 1.557, 10.184], [-3.077, 8.058, 10.184], [1.596, 3.211, 10.29], [-0.002, 8.013, 10.318], [-1.599, 8.625, 11.743], [-1.613, 1.001, 11.743], [-0.761, 6.35, 11.985], [-2.455, 3.276, 11.986], [-5.549, 4.792, 12.06], [2.338, 4.828, 12.061], [-3.25, 5.611, 12.066], [0.037, 4.013, 12.067], [-3.209, 1.608, 13.635], [-0.005, 0.005, 13.62], [-2.403, 7.213, 13.668], [-0.812, 2.411, 13.667], [-1.609, 4.813, 13.673], [-4.04, 3.948, 13.678], [0.826, 5.679, 13.674], [1.597, 3.208, 13.727], [2.402, 4.823, 15.319], [0.788, 1.597, 15.321], [-2.403, 3.195, 15.318], [-0.003, 4.027, 15.324], [-0.81, 6.427, 15.314], [-3.213, 5.598, 15.328], [-1.614, 8.811, 15.326], [-1.6, 0.815, 15.333], [-0.793, 2.424, 17.005], [0.0, -0.008, 17.006], [-4.014, 4.005, 17.004], [-3.217, 1.608, 17.007], [0.79, 5.613, 17.009], [1.593, 3.214, 17.012], [-2.414, 7.211, 17.0], [-1.606, 4.817, 16.996], [-1.582, 0.83, 18.666], [2.396, 4.811, 18.698], [-4.814, 2.399, 18.709], [-0.81, 6.42, 18.691], [-0.009, 4.023, 18.714], [0.784, 1.597, 18.695], [-3.219, 5.589, 18.675], [-2.4, 3.218, 18.684]]}}, {"contact_face": "(111)", "contact_strains_percent": [2.5, -4.3], "area_angstrom2": 61.6, "formula": "B54Ni83P61", "electron_barrier_eV": 1.23, "hole_barrier_eV": 0.72, "interface_energy_J_per_m2": 1.01, "k_mesh": [4, 4, 1], "largest_force_eV_per_angstrom": 0.055, "relaxation_settled": true, "thickest_mixed_layer_angstrom": 0.8, "contact_atoms": 83, "contact_atoms_over_3.6_angstrom_from_the_semiconductors": 54, "structure_from_the_learned_potential": {"lattice_angstrom": [[3.205, 6.409, 0.0], [-6.409, 6.409, 0.0], [0.782, -3.4, 36.108]], "species": ["Ni", "Ni", "Ni", "Ni", "Ni", "Ni", "Ni", "Ni", "Ni", "Ni", "Ni", "Ni", "P", "Ni", "Ni", "Ni", "Ni", "Ni", "Ni", "Ni", "Ni", "Ni", "Ni", "Ni", "P", "P", "P", "P", "P", "P", "B", "B", "B", "B", "B", "B", "P", "P", "P", "P", "P", "P", "B", "B", "B", "B", "B", "B", "P", "P", "P", "P", "P", "P", "B", "B", "B", "B", "B", "B", "P", "P", "P", "P", "P", "P", "B", "B", "B", "B", "B", "B", "P", "P", "P", "P", "P", "P", "B", "B", "B", "B", "B", "B", "P", "P", "P", "P", "P", "P", "B", "B", "B", "B", "B", "B", "P", "P", "P", "P", "P", "P", "B", "B", "B", "B", "B", "B", "P", "P", "P", "P", "P", "P", "B", "B", "B", "B", "B", "B", "P", "P", "P", "P", "P", "P", "B", "B", "B", "B", "B", "B", "P", "P", "P", "P", "P", "P", "Ni", "Ni", "Ni", "Ni", "Ni", "Ni", "Ni", "Ni", "Ni", "Ni", "Ni", "Ni", "Ni", "Ni", "Ni", "Ni", "Ni", "Ni", "Ni", "Ni", "Ni", "Ni", "Ni", "Ni", "Ni", "Ni", "Ni", "Ni", "Ni", "Ni", "Ni", "Ni", "Ni", "Ni", "Ni", "Ni", "Ni", "Ni", "Ni", "Ni", "Ni", "Ni", "Ni", "Ni", "Ni", "Ni", "Ni", "Ni", "Ni", "Ni", "Ni", "Ni", "Ni", "Ni", "Ni", "Ni", "Ni", "Ni", "Ni", "Ni"], "cartesian_positions_angstrom": [[-3.076, 6.498, -14.189], [-1.986, 8.7, -14.118], [0.621, 4.487, -14.1], [-1.766, 4.405, -14.102], [-3.352, 10.938, -14.087], [-4.14, 4.403, -14.1], [-4.42, 8.792, -14.069], [-0.671, 6.58, -14.062], [-5.491, 6.638, -14.041], [1.731, 6.62, -14.005], [-0.388, 2.313, -13.972], [0.401, 8.686, -13.964], [-3.195, 7.823, -12.537], [-2.247, 10.142, -12.128], [-4.27, 5.792, -12.105], [-1.898, 5.745, -12.106], [1.792, 3.902, -12.097], [-0.579, 3.757, -12.058], [0.491, 5.895, -12.037], [2.956, 5.928, -11.962], [-3.025, 3.672, -11.966], [1.605, 8.013, -11.835], [-1.134, 7.978, -11.781], [-5.244, 8.023, -11.777], [1.6, 6.566, -10.24], [-1.589, 3.05, -10.24], [-1.57, 9.456, -10.216], [-4.839, 6.565, -10.198], [-4.831, 9.473, -10.178], [-1.567, 6.551, -10.176], [-3.189, 3.209, -9.092], [-3.2, 9.56, -9.086], [-3.203, 6.469, -9.084], [3.192, 6.407, -9.081], [0.013, 6.419, -9.064], [-0.004, 3.191, -9.061], [-3.208, 11.198, -7.983], [-3.198, 4.825, -7.986], [0.002, 4.806, -7.956], [0.011, 8.021, -7.922], [-0.007, 1.594, -7.916], [-3.202, 8.014, -7.898], [-1.6, 11.217, -6.834], [-1.603, 4.816, -6.819], [1.606, 4.798, -6.818], [-1.593, 8.017, -6.785], [-4.81, 8.01, -6.784], [-1.602, 1.604, -6.784], [-1.603, 3.214, -5.67], [-1.599, 6.409, -5.668], [-1.598, 9.625, -5.673], [-4.808, 6.401, -5.674], [1.601, 3.207, -5.666], [1.604, 6.402, -5.671], [3.206, 6.405, -4.534], [-0.0, 3.209, -4.532], [0.002, 6.405, -4.533], [0.001, 9.619, -4.533], [-3.205, 6.407, -4.535], [-3.202, 9.617, -4.534], [0.0, 1.602, -3.399], [0.0, 4.807, -3.399], [0.0, 8.012, -3.399], [-3.205, 4.807, -3.399], [-3.205, 8.012, -3.399], [-3.205, 11.216, -3.399], [-1.602, 11.216, -2.266], [-4.807, 8.012, -2.266], [1.602, 4.807, -2.266], [1.602, 8.012, -2.266], [-1.602, 4.807, -2.266], [-1.602, 8.012, -2.266], [-4.807, 6.409, -1.133], [1.602, 3.205, -1.133], [1.602, 6.409, -1.133], [-1.602, 3.205, -1.133], [-1.602, 6.409, -1.133], [-1.602, 9.614, -1.133], [0.0, 9.614, 0.0], [-3.205, 6.409, 0.0], [-3.205, 9.614, 0.0], [3.205, 6.409, 0.0], [0.0, 3.205, 0.0], [0.0, 6.409, 0.0], [-3.205, 4.807, 1.133], [-3.205, 8.012, 1.133], [-3.205, 11.216, 1.133], [0.0, 1.602, 1.133], [0.0, 4.807, 1.133], [0.0, 8.012, 1.133], [1.602, 8.012, 2.266], [-1.602, 4.807, 2.266], [-1.602, 8.012, 2.266], [-1.602, 11.216, 2.266], [-4.807, 8.012, 2.266], [1.602, 4.807, 2.266], [-1.602, 3.205, 3.399], [-1.602, 6.409, 3.399], [-1.602, 9.614, 3.399], [-4.807, 6.409, 3.399], [1.602, 3.205, 3.399], [1.602, 6.409, 3.399], [3.207, 6.408, 4.538], [-0.002, 3.204, 4.538], [0.0, 6.404, 4.531], [0.002, 9.611, 4.534], [-3.207, 6.412, 4.534], [-3.205, 9.619, 4.532], [-0.002, 1.601, 5.675], [-0.002, 4.806, 5.678], [0.006, 8.001, 5.663], [-3.205, 4.807, 5.668], [-3.212, 8.021, 5.663], [-3.205, 11.215, 5.679], [-1.602, 8.01, 6.773], [-1.61, 4.802, 6.809], [-4.801, 4.811, 6.808], [-4.81, 8.039, 6.809], [1.602, 7.983, 6.811], [1.601, 4.805, 6.817], [-1.59, 9.59, 7.92], [-1.618, 6.43, 7.922], [-1.607, 3.172, 7.932], [-4.806, 6.44, 7.931], [1.606, 6.383, 7.981], [1.592, 3.226, 7.982], [-3.214, 6.449, 9.059], [0.004, 9.57, 9.059], [-3.168, 9.635, 9.064], [-0.04, 6.38, 9.069], [-6.372, 6.415, 9.102], [-0.043, 3.197, 9.106], [-3.209, 4.804, 10.119], [-2.928, 11.216, 10.195], [-0.285, 4.802, 10.209], [0.045, 7.941, 10.243], [-3.256, 8.074, 10.245], [-0.011, 1.6, 10.301], [-4.71, 8.94, 11.738], [1.488, 7.073, 11.75], [-4.514, 4.771, 11.781], [-1.917, 4.832, 11.791], [-2.289, 9.007, 11.996], [-0.936, 7.009, 12.004], [-3.351, 6.851, 12.066], [0.121, 9.148, 12.067], [-5.765, 6.869, 12.082], [-0.662, 2.74, 12.094], [-3.689, 11.14, 12.113], [0.472, 4.871, 12.133], [-3.245, 4.122, 13.954], [-2.146, 6.204, 14.011], [-3.525, 8.327, 14.007], [-2.427, 10.447, 14.012], [2.591, 6.19, 14.008], [0.234, 6.249, 14.035], [-4.581, 6.162, 14.022], [-1.901, 1.94, 14.026], [-0.849, 4.103, 14.033], [0.499, 1.908, 14.028], [1.564, 4.001, 14.05], [-1.099, 8.365, 14.057], [-1.268, 9.742, 16.026], [0.069, 7.601, 16.042], [1.397, 5.429, 16.015], [-3.668, 9.705, 16.039], [-2.336, 7.595, 16.033], [-0.998, 5.466, 16.037], [0.321, 3.297, 16.029], [-4.744, 7.577, 16.019], [-3.404, 5.46, 16.021], [-2.082, 3.333, 16.004], [-0.742, 1.163, 16.014], [-2.615, 11.85, 16.017], [-2.502, 8.978, 18.047], [-1.162, 6.842, 18.041], [0.169, 4.675, 18.027], [-4.916, 8.963, 18.03], [-3.576, 6.843, 18.029], [-2.24, 4.707, 18.016], [-0.917, 2.544, 18.0], [-5.984, 6.825, 18.018], [-4.65, 4.708, 18.028], [-0.105, 8.982, 18.022], [1.24, 6.8, 18.004], [-3.841, 11.09, 18.039], [-3.749, 8.232, 20.032], [-2.4, 6.101, 20.022], [-1.072, 3.917, 19.988], [0.245, 1.799, 20.012], [-4.818, 6.091, 20.029], [-3.481, 3.968, 20.009], [1.065, 8.164, 19.968], [2.409, 6.044, 20.048], [-2.673, 10.364, 20.074], [-1.324, 8.235, 20.045], [0.018, 6.043, 20.02], [1.333, 3.932, 20.07]]}, "structure_relaxed_in_r2scan": {"lattice_angstrom": [[3.205, 6.409, 0.0], [-6.409, 6.409, 0.0], [0.836, -3.351, 36.205]], "species": ["Ni", "Ni", "Ni", "Ni", "Ni", "Ni", "Ni", "Ni", "Ni", "Ni", "Ni", "Ni", "P", "Ni", "Ni", "Ni", "Ni", "Ni", "Ni", "Ni", "Ni", "Ni", "Ni", "Ni", "P", "P", "P", "P", "P", "P", "B", "B", "B", "B", "B", "B", "P", "P", "P", "P", "P", "P", "B", "B", "B", "B", "B", "B", "P", "P", "P", "P", "P", "P", "B", "B", "B", "B", "B", "B", "P", "P", "P", "P", "P", "P", "B", "B", "B", "B", "B", "B", "P", "P", "P", "P", "P", "P", "B", "B", "B", "B", "B", "B", "P", "P", "P", "P", "P", "P", "B", "B", "B", "B", "B", "B", "P", "P", "P", "P", "P", "P", "B", "B", "B", "B", "B", "B", "P", "P", "P", "P", "P", "P", "B", "B", "B", "B", "B", "B", "P", "P", "P", "P", "P", "P", "B", "B", "B", "B", "B", "B", "P", "P", "P", "P", "P", "P", "Ni", "Ni", "Ni", "Ni", "Ni", "Ni", "Ni", "Ni", "Ni", "Ni", "Ni", "Ni", "Ni", "Ni", "Ni", "Ni", "Ni", "Ni", "Ni", "Ni", "Ni", "Ni", "Ni", "Ni", "Ni", "Ni", "Ni", "Ni", "Ni", "Ni", "Ni", "Ni", "Ni", "Ni", "Ni", "Ni", "Ni", "Ni", "Ni", "Ni", "Ni", "Ni", "Ni", "Ni", "Ni", "Ni", "Ni", "Ni", "Ni", "Ni", "Ni", "Ni", "Ni", "Ni", "Ni", "Ni", "Ni", "Ni", "Ni", "Ni"], "cartesian_positions_angstrom": [[-3.074, 6.489, -14.223], [-1.976, 8.69, -14.137], [0.62, 4.484, -14.139], [-1.766, 4.406, -14.144], [-3.355, 10.932, -14.12], [-4.144, 4.398, -14.151], [-4.407, 8.783, -14.083], [-0.656, 6.575, -14.095], [-5.496, 6.629, -14.082], [1.729, 6.618, -14.048], [-0.373, 2.318, -13.996], [0.41, 8.68, -14.012], [-3.184, 7.784, -12.524], [-2.243, 10.153, -12.141], [-4.291, 5.787, -12.119], [-1.901, 5.765, -12.131], [1.779, 3.905, -12.122], [-0.606, 3.775, -12.092], [0.506, 5.897, -12.072], [2.944, 5.933, -12.041], [-3.02, 3.669, -12.06], [1.605, 8.01, -11.809], [-1.161, 7.995, -11.732], [-5.207, 8.024, -11.748], [1.602, 6.536, -10.226], [-1.6, 3.079, -10.233], [-1.576, 9.48, -10.194], [-4.84, 6.551, -10.175], [-4.84, 9.481, -10.163], [-1.558, 6.532, -10.158], [-3.192, 3.219, -9.081], [-3.205, 9.559, -9.08], [-3.201, 6.467, -9.079], [3.189, 6.402, -9.069], [0.022, 6.415, -9.05], [-0.015, 3.196, -9.055], [-3.21, 11.194, -7.963], [-3.198, 4.831, -7.965], [0.002, 4.805, -7.935], [0.008, 8.022, -7.912], [-0.009, 1.597, -7.908], [-3.203, 8.013, -7.891], [-1.602, 11.216, -6.826], [-1.604, 4.819, -6.81], [1.605, 4.794, -6.808], [-1.596, 8.017, -6.78], [-4.811, 8.01, -6.78], [-1.603, 1.605, -6.78], [-1.604, 3.215, -5.665], [-1.6, 6.41, -5.662], [-1.598, 9.623, -5.667], [-4.81, 6.401, -5.668], [1.601, 3.205, -5.659], [1.603, 6.401, -5.667], [3.204, 6.405, -4.533], [-0.002, 3.209, -4.53], [0.001, 6.405, -4.532], [0.0, 9.619, -4.532], [-3.206, 6.406, -4.534], [-3.202, 9.617, -4.533], [0.0, 1.602, -3.399], [0.0, 4.807, -3.399], [0.0, 8.012, -3.399], [-3.205, 4.807, -3.399], [-3.205, 8.012, -3.399], [-3.205, 11.216, -3.399], [-1.602, 11.216, -2.266], [-4.807, 8.012, -2.266], [1.602, 4.807, -2.266], [1.602, 8.012, -2.266], [-1.602, 4.807, -2.266], [-1.602, 8.012, -2.266], [-4.807, 6.409, -1.133], [1.602, 3.205, -1.133], [1.602, 6.409, -1.133], [-1.602, 3.205, -1.133], [-1.602, 6.409, -1.133], [-1.602, 9.614, -1.133], [0.0, 9.614, 0.0], [-3.205, 6.409, 0.0], [-3.205, 9.614, 0.0], [3.205, 6.409, 0.0], [0.0, 3.205, 0.0], [0.0, 6.409, 0.0], [-3.205, 4.807, 1.133], [-3.205, 8.012, 1.133], [-3.205, 11.216, 1.133], [0.0, 1.602, 1.133], [0.0, 4.807, 1.133], [0.0, 8.012, 1.133], [1.602, 8.012, 2.266], [-1.602, 4.807, 2.266], [-1.602, 8.012, 2.266], [-1.602, 11.216, 2.266], [-4.807, 8.012, 2.266], [1.602, 4.807, 2.266], [-1.602, 3.205, 3.399], [-1.602, 6.409, 3.399], [-1.602, 9.614, 3.399], [-4.807, 6.409, 3.399], [1.602, 3.205, 3.399], [1.602, 6.409, 3.399], [3.206, 6.408, 4.534], [-0.002, 3.203, 4.535], [0.0, 6.402, 4.528], [0.002, 9.61, 4.529], [-3.207, 6.411, 4.529], [-3.206, 9.618, 4.528], [-0.002, 1.6, 5.668], [-0.002, 4.806, 5.67], [0.005, 8.0, 5.654], [-3.206, 4.805, 5.657], [-3.212, 8.019, 5.654], [-3.206, 11.215, 5.669], [-1.604, 8.007, 6.76], [-1.611, 4.798, 6.794], [-4.802, 4.81, 6.792], [-4.809, 8.036, 6.799], [1.6, 7.983, 6.801], [1.601, 4.806, 6.807], [-1.591, 9.591, 7.893], [-1.619, 6.423, 7.898], [-1.611, 3.173, 7.914], [-4.805, 6.434, 7.911], [1.607, 6.386, 7.964], [1.592, 3.225, 7.96], [-3.212, 6.442, 9.039], [-0.003, 9.568, 9.04], [-3.165, 9.632, 9.042], [-0.046, 6.38, 9.053], [-6.367, 6.414, 9.094], [-0.045, 3.197, 9.091], [-3.216, 4.8, 10.102], [-2.935, 11.21, 10.182], [-0.274, 4.802, 10.197], [0.01, 7.951, 10.208], [-3.24, 8.058, 10.197], [0.011, 1.605, 10.275], [-4.719, 8.879, 11.681], [1.477, 7.098, 11.699], [-4.524, 4.756, 11.782], [-1.915, 4.814, 11.787], [-2.307, 8.982, 11.996], [-0.938, 7.004, 12.016], [-3.366, 6.841, 12.081], [0.106, 9.143, 12.074], [-5.794, 6.839, 12.109], [-0.662, 2.732, 12.104], [-3.705, 11.099, 12.115], [0.464, 4.857, 12.146], [-3.272, 4.106, 13.97], [-2.18, 6.196, 14.031], [-3.544, 8.31, 14.011], [-2.456, 10.432, 14.018], [2.569, 6.176, 14.017], [0.2, 6.245, 14.048], [-4.6, 6.158, 14.053], [-1.927, 1.935, 14.04], [-0.868, 4.094, 14.047], [0.466, 1.885, 14.043], [1.54, 3.986, 14.06], [-1.116, 8.354, 14.074], [-1.282, 9.741, 16.05], [0.059, 7.598, 16.069], [1.384, 5.422, 16.025], [-3.683, 9.7, 16.05], [-2.347, 7.592, 16.059], [-1.011, 5.462, 16.059], [0.308, 3.291, 16.047], [-4.754, 7.571, 16.046], [-3.414, 5.454, 16.053], [-2.091, 3.332, 16.034], [-0.754, 1.153, 16.041], [-2.623, 11.839, 16.039], [-2.491, 8.995, 18.077], [-1.152, 6.86, 18.083], [0.18, 4.689, 18.053], [-4.903, 8.973, 18.061], [-3.559, 6.857, 18.082], [-2.225, 4.728, 18.054], [-0.901, 2.559, 18.04], [-5.968, 6.833, 18.058], [-4.634, 4.726, 18.067], [-0.093, 9.0, 18.059], [1.252, 6.812, 18.035], [-3.829, 11.103, 18.064], [-3.71, 8.265, 20.081], [-2.353, 6.126, 20.092], [-1.04, 3.949, 20.042], [0.284, 1.83, 20.061], [-4.772, 6.118, 20.09], [-3.44, 3.997, 20.066], [1.104, 8.197, 20.014], [2.448, 6.075, 20.091], [-2.636, 10.405, 20.116], [-1.289, 8.262, 20.088], [0.056, 6.068, 20.064], [1.368, 3.967, 20.107]]}}, {"contact_face": "(110)", "contact_strains_percent": [3.0, -2.9], "area_angstrom2": 51.3, "formula": "B44Ni65P48", "electron_barrier_eV": 1.16, "hole_barrier_eV": 0.78, "interface_energy_J_per_m2": 1.35, "k_mesh": [4, 4, 1], "largest_force_eV_per_angstrom": 0.06, "relaxation_settled": true, "thickest_mixed_layer_angstrom": 1.8, "contact_atoms": 65, "contact_atoms_over_3.6_angstrom_from_the_semiconductors": 30, "structure_from_the_learned_potential": {"lattice_angstrom": [[3.205, 6.409, 0.0], [-6.409, 3.205, 0.0], [0.161, -1.516, 34.294]], "species": ["Ni", "Ni", "Ni", "Ni", "Ni", "Ni", "Ni", "Ni", "Ni", "Ni", "Ni", "Ni", "P", "P", "Ni", "Ni", "Ni", "Ni", "P", "P", "B", "B", "B", "B", "B", "P", "P", "P", "P", "P", "B", "B", "B", "B", "B", "P", "P", "P", "P", "P", "B", "B", "B", "B", "B", "P", "P", "P", "P", "P", "B", "B", "B", "B", "B", "P", "P", "P", "P", "P", "B", "B", "B", "B", "B", "P", "P", "P", "P", "P", "B", "B", "B", "B", "B", "P", "P", "P", "P", "P", "B", "B", "B", "B", "B", "P", "P", "P", "P", "P", "B", "B", "B", "B", "B", "P", "P", "P", "P", "P", "B", "B", "B", "B", "P", "Ni", "Ni", "Ni", "P", "P", "Ni", "Ni", "Ni", "Ni", "P", "Ni", "Ni", "Ni", "Ni", "Ni", "Ni", "Ni", "Ni", "Ni", "Ni", "Ni", "Ni", "Ni", "Ni", "Ni", "Ni", "Ni", "Ni", "Ni", "Ni", "Ni", "Ni", "Ni", "Ni", "Ni", "Ni", "Ni", "Ni", "Ni", "Ni", "Ni", "Ni", "Ni", "Ni", "Ni", "Ni", "Ni", "Ni", "Ni", "Ni", "Ni", "Ni"], "cartesian_positions_angstrom": [[-4.075, 4.285, -13.32], [-2.469, 7.509, -13.282], [0.206, 2.196, -13.322], [-0.329, 6.438, -13.278], [-1.932, 3.23, -13.279], [1.828, 5.392, -13.284], [-4.278, 6.383, -12.207], [-6.012, 3.323, -12.15], [-1.754, 1.175, -12.046], [-2.11, 5.224, -11.993], [-3.882, 2.149, -11.927], [0.083, 4.395, -11.911], [-0.368, 6.43, -11.016], [-2.006, 3.214, -10.934], [-4.027, 4.41, -10.793], [-2.448, 7.227, -10.765], [-0.026, 2.245, -10.753], [1.8, 5.763, -10.533], [1.678, 3.558, -10.175], [-5.332, 2.879, -10.186], [-3.152, 3.257, -9.219], [0.359, 6.352, -9.131], [-3.239, 6.493, -8.975], [0.157, 3.18, -8.969], [2.931, 6.346, -8.894], [-3.159, 1.615, -8.095], [-3.164, 4.815, -8.018], [0.002, 4.813, -7.964], [-0.033, 1.583, -7.917], [-3.245, 8.0, -7.794], [-4.784, 4.779, -6.829], [-1.559, 8.008, -6.83], [-1.592, 4.82, -6.819], [-1.63, 1.648, -6.808], [1.567, 4.788, -6.722], [-4.777, 3.194, -5.685], [1.59, 3.174, -5.656], [1.58, 6.428, -5.664], [-1.606, 3.224, -5.671], [-1.585, 6.416, -5.683], [-0.003, 6.413, -4.523], [-3.198, 3.212, -4.53], [-3.201, 6.409, -4.54], [0.006, 0.002, -4.547], [-0.006, 3.195, -4.528], [-3.205, 1.602, -3.399], [-3.205, 4.807, -3.399], [-3.205, 8.012, -3.399], [0.0, 1.602, -3.399], [0.0, 4.807, -3.399], [1.602, 4.807, -2.266], [-1.602, 1.602, -2.266], [-1.602, 4.807, -2.266], [-1.602, 8.012, -2.266], [-4.807, 4.807, -2.266], [1.602, 6.409, -1.133], [-1.602, 3.205, -1.133], [-1.602, 6.409, -1.133], [-4.807, 3.205, -1.133], [1.602, 3.205, -1.133], [-3.205, 6.409, 0.0], [0.0, 0.0, 0.0], [0.0, 3.205, 0.0], [0.0, 6.409, 0.0], [-3.205, 3.205, 0.0], [-3.205, 8.012, 1.133], [0.0, 1.602, 1.133], [0.0, 4.807, 1.133], [-3.205, 1.602, 1.133], [-3.205, 4.807, 1.133], [-1.602, 4.807, 2.266], [-1.602, 8.012, 2.266], [-4.807, 4.807, 2.266], [1.602, 4.807, 2.266], [-1.602, 1.602, 2.266], [-1.602, 6.409, 3.399], [-4.807, 3.205, 3.399], [1.602, 3.205, 3.399], [1.602, 6.409, 3.399], [-1.602, 3.205, 3.399], [-0.005, 3.202, 4.532], [-0.001, 6.405, 4.531], [-3.199, 3.212, 4.537], [-3.201, 6.411, 4.533], [-0.004, -0.001, 4.538], [0.01, 4.799, 5.668], [-3.207, 1.603, 5.656], [-3.192, 4.822, 5.682], [-3.197, 8.004, 5.682], [-0.025, 1.602, 5.669], [-4.834, 4.809, 6.777], [-1.58, 8.028, 6.801], [1.599, 4.802, 6.814], [-1.633, 1.586, 6.819], [-1.558, 4.795, 6.832], [-4.744, 6.394, 7.926], [-4.838, 3.232, 7.926], [-1.714, 3.189, 7.927], [-1.493, 6.438, 7.961], [1.596, 6.381, 7.973], [-3.139, 6.087, 8.902], [-0.006, 0.076, 8.99], [-3.296, 3.486, 9.018], [0.11, 6.332, 9.207], [0.561, 3.165, 9.906], [-1.602, 3.029, 10.118], [-1.738, 6.891, 10.204], [-3.338, 4.885, 10.366], [-2.97, 8.691, 10.586], [0.784, 7.452, 10.724], [0.033, 1.227, 10.747], [-0.069, 5.032, 10.876], [-3.947, 2.673, 11.082], [-4.216, 6.99, 11.2], [-2.012, 5.66, 11.941], [1.839, 6.086, 12.196], [-2.06, 3.638, 12.443], [0.177, 2.878, 12.424], [-0.372, 7.05, 12.496], [-4.144, 4.9, 12.588], [-2.5, 8.081, 12.61], [-0.184, 4.936, 13.618], [-6.024, 3.877, 13.634], [-1.721, 1.684, 13.699], [-4.458, 7.11, 13.703], [-3.89, 2.768, 13.746], [-2.348, 6.026, 13.948], [-2.044, 3.836, 14.942], [-0.422, 7.078, 14.969], [-4.203, 4.909, 14.981], [-2.574, 8.177, 14.992], [0.101, 2.808, 14.875], [1.692, 5.993, 14.839], [-3.906, 2.794, 16.177], [-2.299, 5.994, 16.258], [-6.063, 3.87, 16.119], [-4.44, 7.068, 16.128], [-1.769, 1.721, 16.134], [-0.172, 4.93, 16.1], [-2.576, 8.14, 17.373], [-4.181, 4.928, 17.362], [1.695, 5.994, 17.326], [0.098, 2.8, 17.336], [-0.431, 7.065, 17.392], [-2.036, 3.857, 17.38], [-4.447, 7.068, 18.564], [-6.051, 3.869, 18.552], [-0.17, 4.925, 18.568], [-1.768, 1.726, 18.576], [-2.301, 5.996, 18.623], [-3.906, 2.788, 18.583], [0.1, 2.801, 19.809], [1.706, 5.998, 19.772], [-2.045, 3.857, 19.814], [-0.435, 7.054, 19.824], [-4.179, 4.934, 19.742], [-2.572, 8.133, 19.762]]}, "structure_relaxed_in_r2scan": {"lattice_angstrom": [[3.205, 6.409, 0.0], [-6.409, 3.205, 0.0], [0.147, -1.512, 34.368]], "species": ["Ni", "Ni", "Ni", "Ni", "Ni", "Ni", "Ni", "Ni", "Ni", "Ni", "Ni", "Ni", "P", "P", "Ni", "Ni", "Ni", "Ni", "P", "P", "B", "B", "B", "B", "B", "P", "P", "P", "P", "P", "B", "B", "B", "B", "B", "P", "P", "P", "P", "P", "B", "B", "B", "B", "B", "P", "P", "P", "P", "P", "B", "B", "B", "B", "B", "P", "P", "P", "P", "P", "B", "B", "B", "B", "B", "P", "P", "P", "P", "P", "B", "B", "B", "B", "B", "P", "P", "P", "P", "P", "B", "B", "B", "B", "B", "P", "P", "P", "P", "P", "B", "B", "B", "B", "B", "P", "P", "P", "P", "P", "B", "B", "B", "B", "P", "Ni", "Ni", "Ni", "P", "P", "Ni", "Ni", "Ni", "Ni", "P", "Ni", "Ni", "Ni", "Ni", "Ni", "Ni", "Ni", "Ni", "Ni", "Ni", "Ni", "Ni", "Ni", "Ni", "Ni", "Ni", "Ni", "Ni", "Ni", "Ni", "Ni", "Ni", "Ni", "Ni", "Ni", "Ni", "Ni", "Ni", "Ni", "Ni", "Ni", "Ni", "Ni", "Ni", "Ni", "Ni", "Ni", "Ni", "Ni", "Ni", "Ni", "Ni"], "cartesian_positions_angstrom": [[-4.071, 4.29, -13.352], [-2.464, 7.499, -13.322], [0.208, 2.178, -13.343], [-0.313, 6.434, -13.317], [-1.924, 3.229, -13.317], [1.844, 5.39, -13.308], [-4.275, 6.378, -12.231], [-6.002, 3.314, -12.175], [-1.742, 1.18, -12.057], [-2.1, 5.215, -12.012], [-3.891, 2.123, -11.931], [0.108, 4.409, -11.936], [-0.366, 6.423, -11.006], [-2.03, 3.2, -10.944], [-4.036, 4.388, -10.835], [-2.457, 7.226, -10.758], [-0.019, 2.274, -10.77], [1.809, 5.761, -10.514], [1.705, 3.552, -10.186], [-5.349, 2.881, -10.181], [-3.171, 3.267, -9.227], [0.338, 6.36, -9.135], [-3.254, 6.499, -8.944], [0.171, 3.168, -8.975], [2.947, 6.357, -8.868], [-3.164, 1.616, -8.093], [-3.165, 4.818, -8.006], [0.01, 4.812, -7.976], [-0.024, 1.585, -7.898], [-3.249, 8.012, -7.786], [-4.779, 4.785, -6.813], [-1.559, 8.011, -6.824], [-1.589, 4.815, -6.82], [-1.634, 1.648, -6.805], [1.559, 4.785, -6.716], [-4.776, 3.195, -5.677], [1.588, 3.179, -5.647], [1.575, 6.428, -5.66], [-1.609, 3.223, -5.668], [-1.586, 6.413, -5.684], [-0.007, 6.413, -4.523], [-3.198, 3.212, -4.525], [-3.2, 6.409, -4.538], [0.004, 0.002, -4.547], [-0.01, 3.193, -4.524], [-3.205, 1.602, -3.399], [-3.205, 4.807, -3.399], [-3.205, 8.012, -3.399], [0.0, 1.602, -3.399], [0.0, 4.807, -3.399], [1.602, 4.807, -2.266], [-1.602, 1.602, -2.266], [-1.602, 4.807, -2.266], [-1.602, 8.012, -2.266], [-4.807, 4.807, -2.266], [1.602, 6.409, -1.133], [-1.602, 3.205, -1.133], [-1.602, 6.409, -1.133], [-4.807, 3.205, -1.133], [1.602, 3.205, -1.133], [-3.205, 6.409, 0.0], [0.0, 0.0, 0.0], [0.0, 3.205, 0.0], [0.0, 6.409, 0.0], [-3.205, 3.205, 0.0], [-3.205, 8.012, 1.133], [0.0, 1.602, 1.133], [0.0, 4.807, 1.133], [-3.205, 1.602, 1.133], [-3.205, 4.807, 1.133], [-1.602, 4.807, 2.266], [-1.602, 8.012, 2.266], [-4.807, 4.807, 2.266], [1.602, 4.807, 2.266], [-1.602, 1.602, 2.266], [-1.602, 6.409, 3.399], [-4.807, 3.205, 3.399], [1.602, 3.205, 3.399], [1.602, 6.409, 3.399], [-1.602, 3.205, 3.399], [-0.004, 3.201, 4.531], [-0.0, 6.408, 4.528], [-3.198, 3.214, 4.535], [-3.201, 6.413, 4.531], [-0.003, -0.001, 4.536], [0.014, 4.804, 5.663], [-3.203, 1.607, 5.655], [-3.19, 4.825, 5.678], [-3.197, 8.006, 5.674], [-0.018, 1.601, 5.67], [-4.826, 4.81, 6.774], [-1.583, 8.03, 6.787], [1.6, 4.808, 6.804], [-1.628, 1.59, 6.813], [-1.553, 4.808, 6.823], [-4.742, 6.403, 7.924], [-4.833, 3.226, 7.919], [-1.701, 3.201, 7.926], [-1.504, 6.45, 7.943], [1.598, 6.388, 7.96], [-3.133, 6.104, 8.883], [-0.001, 0.05, 8.964], [-3.28, 3.499, 8.982], [0.119, 6.355, 9.193], [0.532, 3.172, 9.846], [-1.607, 3.036, 10.133], [-1.695, 6.895, 10.186], [-3.318, 4.888, 10.334], [-2.978, 8.68, 10.543], [0.758, 7.469, 10.708], [0.038, 1.227, 10.723], [-0.051, 5.033, 10.867], [-3.962, 2.684, 11.074], [-4.256, 6.985, 11.158], [-1.992, 5.655, 11.886], [1.839, 6.092, 12.189], [-2.093, 3.643, 12.453], [0.148, 2.858, 12.451], [-0.367, 7.044, 12.513], [-4.179, 4.882, 12.541], [-2.512, 8.051, 12.573], [-0.178, 4.929, 13.641], [-6.025, 3.86, 13.644], [-1.718, 1.68, 13.711], [-4.468, 7.099, 13.683], [-3.902, 2.761, 13.737], [-2.354, 6.0, 13.9], [-2.042, 3.828, 14.952], [-0.43, 7.069, 14.984], [-4.196, 4.899, 14.965], [-2.581, 8.152, 14.972], [0.102, 2.788, 14.891], [1.695, 5.99, 14.866], [-3.911, 2.785, 16.174], [-2.303, 5.982, 16.235], [-6.056, 3.857, 16.134], [-4.446, 7.054, 16.136], [-1.774, 1.712, 16.156], [-0.169, 4.919, 16.123], [-2.58, 8.132, 17.378], [-4.185, 4.92, 17.376], [1.692, 5.989, 17.358], [0.096, 2.791, 17.369], [-0.437, 7.056, 17.417], [-2.038, 3.849, 17.395], [-4.45, 7.062, 18.598], [-6.054, 3.858, 18.588], [-0.174, 4.919, 18.602], [-1.771, 1.723, 18.607], [-2.309, 5.991, 18.628], [-3.908, 2.785, 18.597], [0.092, 2.801, 19.849], [1.703, 5.99, 19.812], [-2.049, 3.858, 19.841], [-0.433, 7.05, 19.862], [-4.191, 4.933, 19.781], [-2.572, 8.122, 19.795]]}}, {"contact_face": "(100)", "contact_strains_percent": [-2.9, -2.9], "area_angstrom2": 51.3, "formula": "B46Ni72P50", "electron_barrier_eV": 1.24, "hole_barrier_eV": 0.71, "interface_energy_J_per_m2": 1.3, "k_mesh": [4, 4, 1], "largest_force_eV_per_angstrom": 0.075, "relaxation_settled": true, "thickest_mixed_layer_angstrom": 1.5, "contact_atoms": 72, "contact_atoms_over_3.6_angstrom_from_the_semiconductors": 44, "structure_from_the_learned_potential": {"lattice_angstrom": [[3.205, 6.409, 0.0], [-6.409, 3.205, 0.0], [1.518, -1.69, 36.57]], "species": ["Ni", "Ni", "Ni", "Ni", "Ni", "Ni", "Ni", "Ni", "Ni", "B", "Ni", "Ni", "Ni", "Ni", "Ni", "Ni", "Ni", "Ni", "Ni", "P", "P", "P", "P", "P", "B", "B", "B", "B", "B", "P", "P", "P", "P", "P", "B", "B", "B", "B", "B", "P", "P", "P", "P", "P", "B", "B", "B", "B", "B", "P", "P", "P", "P", "P", "B", "B", "B", "B", "B", "P", "P", "P", "P", "P", "B", "B", "B", "B", "B", "P", "P", "P", "P", "P", "B", "B", "B", "B", "B", "P", "P", "P", "P", "P", "B", "B", "B", "B", "B", "P", "P", "P", "P", "P", "B", "B", "B", "B", "B", "P", "P", "P", "P", "P", "B", "B", "B", "B", "B", "P", "P", "P", "P", "P", "Ni", "Ni", "Ni", "Ni", "Ni", "Ni", "Ni", "Ni", "Ni", "Ni", "Ni", "Ni", "Ni", "Ni", "Ni", "Ni", "Ni", "Ni", "Ni", "Ni", "Ni", "Ni", "Ni", "Ni", "Ni", "Ni", "Ni", "Ni", "Ni", "Ni", "Ni", "Ni", "Ni", "Ni", "Ni", "Ni", "Ni", "Ni", "Ni", "Ni", "Ni", "Ni", "Ni", "Ni", "Ni", "Ni", "Ni", "Ni", "Ni", "Ni", "Ni", "Ni", "Ni", "Ni"], "cartesian_positions_angstrom": [[1.244, 4.229, -13.969], [-3.996, 4.234, -13.933], [0.186, 2.139, -13.879], [-2.005, 8.434, -13.921], [-0.877, 5.317, -13.834], [0.174, 7.493, -13.826], [-1.913, 3.188, -13.771], [-3.039, 6.31, -13.882], [2.254, 6.363, -13.828], [-5.653, 3.699, -13.101], [-0.079, 3.618, -12.034], [0.717, 5.823, -12.094], [-1.541, 7.04, -12.115], [-3.706, 2.74, -12.056], [-1.48, 1.641, -11.833], [2.36, 3.981, -11.934], [-4.825, 4.914, -11.727], [-2.184, 4.736, -11.756], [-3.047, 9.19, -11.501], [1.551, 6.57, -10.252], [-1.605, 3.189, -10.293], [-1.658, 6.249, -10.201], [-4.699, 3.44, -10.171], [-4.8, 6.32, -10.137], [-6.407, 3.203, -9.137], [-0.034, 6.391, -9.091], [-0.017, 3.229, -9.086], [-3.153, 3.208, -9.044], [-3.199, 6.393, -9.024], [-0.017, 8.003, -7.951], [-0.012, 1.605, -7.969], [-3.198, 8.027, -7.962], [0.005, 4.808, -7.94], [-3.181, 4.799, -7.897], [-1.609, 1.591, -6.815], [1.611, 4.811, -6.811], [-1.61, 8.019, -6.806], [-4.813, 4.8, -6.807], [-1.584, 4.811, -6.78], [-4.811, 3.205, -5.669], [1.604, 3.204, -5.678], [1.602, 6.407, -5.671], [-1.597, 3.197, -5.671], [-1.599, 6.416, -5.665], [0.002, 6.412, -4.532], [-3.204, 3.205, -4.535], [-3.204, 6.409, -4.534], [-0.002, -0.0, -4.532], [0.004, 3.203, -4.535], [-3.205, 1.602, -3.399], [-3.205, 4.807, -3.399], [-3.205, 8.012, -3.399], [0.0, 1.602, -3.399], [0.0, 4.807, -3.399], [1.602, 4.807, -2.266], [-1.602, 1.602, -2.266], [-1.602, 4.807, -2.266], [-1.602, 8.012, -2.266], [-4.807, 4.807, -2.266], [1.602, 6.409, -1.133], [-1.602, 3.205, -1.133], [-1.602, 6.409, -1.133], [-4.807, 3.205, -1.133], [1.602, 3.205, -1.133], [-3.205, 6.409, 0.0], [0.0, 0.0, 0.0], [0.0, 3.205, 0.0], [0.0, 6.409, 0.0], [-3.205, 3.205, 0.0], [-3.205, 8.012, 1.133], [0.0, 1.602, 1.133], [0.0, 4.807, 1.133], [-3.205, 1.602, 1.133], [-3.205, 4.807, 1.133], [-1.602, 4.807, 2.266], [-1.602, 8.012, 2.266], [-4.807, 4.807, 2.266], [1.602, 4.807, 2.266], [-1.602, 1.602, 2.266], [-1.602, 6.409, 3.399], [-4.807, 3.205, 3.399], [1.602, 3.205, 3.399], [1.602, 6.409, 3.399], [-1.602, 3.205, 3.399], [-0.002, 3.206, 4.532], [0.002, 6.406, 4.536], [-3.206, 3.205, 4.533], [-3.203, 6.41, 4.535], [-0.001, -0.001, 4.535], [-0.004, 4.801, 5.677], [-3.204, 1.602, 5.667], [-3.201, 4.807, 5.671], [-3.209, 8.011, 5.676], [-0.005, 1.604, 5.665], [-4.81, 4.817, 6.784], [-1.599, 7.999, 6.798], [-1.604, 1.612, 6.803], [1.594, 4.811, 6.815], [-1.602, 4.789, 6.82], [-4.8, 3.211, 7.894], [1.572, 6.433, 7.94], [-4.806, 6.403, 7.95], [-1.61, 6.39, 7.953], [-1.585, 3.188, 7.985], [0.0, 0.009, 8.984], [-3.22, 3.197, 9.058], [-3.217, 6.385, 9.082], [-0.023, 6.426, 9.105], [0.043, 3.204, 9.13], [-3.237, 8.04, 10.111], [0.14, 1.544, 10.18], [-0.28, 8.042, 10.218], [-3.143, 4.748, 10.26], [0.064, 4.852, 10.315], [-4.746, 4.223, 11.676], [1.814, 5.269, 11.716], [-1.938, 8.2, 11.734], [-1.546, 4.761, 11.787], [-3.473, 6.258, 11.868], [0.462, 3.308, 11.931], [-0.083, 6.716, 11.991], [-2.705, 2.673, 11.958], [-0.811, 1.249, 12.011], [-3.063, 9.412, 13.649], [-3.145, 4.329, 13.663], [-1.926, 6.397, 13.689], [0.111, 5.103, 13.704], [-1.099, 3.058, 13.746], [-5.334, 5.212, 13.795], [-4.165, 7.316, 13.813], [-4.078, 2.105, 13.819], [1.162, 7.262, 13.892], [-3.631, 5.775, 15.54], [-1.524, 4.702, 15.512], [0.586, 3.589, 15.551], [-4.704, 3.648, 15.533], [-2.569, 2.575, 15.578], [-0.454, 1.438, 15.554], [-2.535, 7.907, 15.529], [-0.434, 6.796, 15.567], [1.711, 5.694, 15.558], [-3.109, 4.164, 17.337], [-0.983, 3.074, 17.336], [-5.248, 5.211, 17.328], [-0.963, 8.427, 17.337], [1.165, 7.336, 17.337], [-3.099, 9.478, 17.338], [-2.036, 6.292, 17.338], [0.09, 5.203, 17.332], [-4.171, 7.346, 17.329], [-2.575, 2.533, 19.126], [-0.434, 1.469, 19.114], [-4.709, 3.612, 19.124], [-0.437, 6.815, 19.129], [1.699, 5.746, 19.117], [-2.572, 7.891, 19.129], [-1.504, 4.676, 19.112], [0.634, 3.61, 19.094], [-3.644, 5.754, 19.116], [1.183, 7.337, 20.911], [-3.115, 9.502, 20.927], [-0.987, 8.415, 20.925], [0.1, 5.196, 20.899], [-4.188, 7.374, 20.902], [-2.052, 6.272, 20.889], [-0.939, 3.068, 20.884], [-5.252, 5.226, 20.895], [-3.097, 4.133, 20.881]]}, "structure_relaxed_in_r2scan": {"lattice_angstrom": [[3.205, 6.409, 0.0], [-6.409, 3.205, 0.0], [1.498, -1.699, 36.662]], "species": ["Ni", "Ni", "Ni", "Ni", "Ni", "Ni", "Ni", "Ni", "Ni", "B", "Ni", "Ni", "Ni", "Ni", "Ni", "Ni", "Ni", "Ni", "Ni", "P", "P", "P", "P", "P", "B", "B", "B", "B", "B", "P", "P", "P", "P", "P", "B", "B", "B", "B", "B", "P", "P", "P", "P", "P", "B", "B", "B", "B", "B", "P", "P", "P", "P", "P", "B", "B", "B", "B", "B", "P", "P", "P", "P", "P", "B", "B", "B", "B", "B", "P", "P", "P", "P", "P", "B", "B", "B", "B", "B", "P", "P", "P", "P", "P", "B", "B", "B", "B", "B", "P", "P", "P", "P", "P", "B", "B", "B", "B", "B", "P", "P", "P", "P", "P", "B", "B", "B", "B", "B", "P", "P", "P", "P", "P", "Ni", "Ni", "Ni", "Ni", "Ni", "Ni", "Ni", "Ni", "Ni", "Ni", "Ni", "Ni", "Ni", "Ni", "Ni", "Ni", "Ni", "Ni", "Ni", "Ni", "Ni", "Ni", "Ni", "Ni", "Ni", "Ni", "Ni", "Ni", "Ni", "Ni", "Ni", "Ni", "Ni", "Ni", "Ni", "Ni", "Ni", "Ni", "Ni", "Ni", "Ni", "Ni", "Ni", "Ni", "Ni", "Ni", "Ni", "Ni", "Ni", "Ni", "Ni", "Ni", "Ni", "Ni"], "cartesian_positions_angstrom": [[1.257, 4.242, -14.014], [-3.987, 4.261, -13.971], [0.215, 2.124, -13.93], [-1.985, 8.451, -13.965], [-0.877, 5.326, -13.878], [0.186, 7.484, -13.858], [-1.904, 3.175, -13.814], [-3.033, 6.338, -13.931], [2.288, 6.386, -13.862], [-5.608, 3.7, -13.069], [-0.106, 3.622, -12.147], [0.732, 5.827, -12.118], [-1.524, 7.03, -12.143], [-3.73, 2.746, -12.122], [-1.509, 1.67, -11.798], [2.351, 3.97, -11.96], [-4.825, 4.906, -11.688], [-2.175, 4.725, -11.718], [-3.066, 9.194, -11.519], [1.552, 6.568, -10.236], [-1.612, 3.198, -10.245], [-1.661, 6.257, -10.191], [-4.699, 3.382, -10.172], [-4.81, 6.366, -10.133], [-6.405, 3.199, -9.127], [-0.037, 6.389, -9.086], [-0.02, 3.229, -9.071], [-3.159, 3.204, -9.024], [-3.21, 6.4, -9.022], [-0.023, 7.999, -7.932], [-0.01, 1.604, -7.956], [-3.203, 8.023, -7.943], [0.005, 4.811, -7.925], [-3.188, 4.804, -7.888], [-1.61, 1.59, -6.811], [1.608, 4.81, -6.802], [-1.613, 8.017, -6.794], [-4.815, 4.799, -6.8], [-1.588, 4.812, -6.777], [-4.812, 3.205, -5.662], [1.602, 3.204, -5.671], [1.602, 6.408, -5.666], [-1.599, 3.198, -5.667], [-1.603, 6.415, -5.658], [0.001, 6.412, -4.53], [-3.205, 3.204, -4.534], [-3.207, 6.408, -4.531], [-0.002, -0.0, -4.53], [0.002, 3.202, -4.533], [-3.205, 1.602, -3.399], [-3.205, 4.807, -3.399], [-3.205, 8.012, -3.399], [0.0, 1.602, -3.399], [0.0, 4.807, -3.399], [1.602, 4.807, -2.266], [-1.602, 1.602, -2.266], [-1.602, 4.807, -2.266], [-1.602, 8.012, -2.266], [-4.807, 4.807, -2.266], [1.602, 6.409, -1.133], [-1.602, 3.205, -1.133], [-1.602, 6.409, -1.133], [-4.807, 3.205, -1.133], [1.602, 3.205, -1.133], [-3.205, 6.409, 0.0], [0.0, 0.0, 0.0], [0.0, 3.205, 0.0], [0.0, 6.409, 0.0], [-3.205, 3.205, 0.0], [-3.205, 8.012, 1.133], [0.0, 1.602, 1.133], [0.0, 4.807, 1.133], [-3.205, 1.602, 1.133], [-3.205, 4.807, 1.133], [-1.602, 4.807, 2.266], [-1.602, 8.012, 2.266], [-4.807, 4.807, 2.266], [1.602, 4.807, 2.266], [-1.602, 1.602, 2.266], [-1.602, 6.409, 3.399], [-4.807, 3.205, 3.399], [1.602, 3.205, 3.399], [1.602, 6.409, 3.399], [-1.602, 3.205, 3.399], [-0.002, 3.205, 4.528], [0.002, 6.407, 4.532], [-3.206, 3.205, 4.528], [-3.203, 6.41, 4.532], [-0.0, -0.0, 4.529], [-0.002, 4.803, 5.667], [-3.202, 1.604, 5.659], [-3.2, 4.806, 5.661], [-3.205, 8.013, 5.666], [-0.003, 1.604, 5.656], [-4.809, 4.815, 6.772], [-1.596, 8.002, 6.789], [-1.602, 1.613, 6.792], [1.598, 4.813, 6.8], [-1.601, 4.792, 6.808], [-4.801, 3.213, 7.88], [1.579, 6.433, 7.917], [-4.804, 6.405, 7.923], [-1.604, 6.393, 7.934], [-1.585, 3.194, 7.96], [-0.001, 0.012, 8.978], [-3.219, 3.2, 9.045], [-3.212, 6.379, 9.061], [-0.014, 6.428, 9.086], [0.044, 3.215, 9.104], [-3.238, 8.03, 10.088], [0.127, 1.564, 10.15], [-0.245, 8.041, 10.202], [-3.148, 4.756, 10.23], [0.078, 4.856, 10.286], [-4.759, 4.265, 11.634], [1.816, 5.278, 11.693], [-1.92, 8.216, 11.701], [-1.542, 4.748, 11.761], [-3.457, 6.257, 11.912], [0.475, 3.347, 12.002], [-0.107, 6.708, 12.026], [-2.721, 2.652, 11.998], [-0.799, 1.293, 12.016], [-3.081, 9.406, 13.668], [-3.151, 4.305, 13.67], [-1.941, 6.368, 13.721], [0.112, 5.114, 13.739], [-1.09, 3.061, 13.782], [-5.332, 5.193, 13.806], [-4.172, 7.318, 13.828], [-4.108, 2.068, 13.831], [1.168, 7.285, 13.899], [-3.646, 5.752, 15.549], [-1.524, 4.691, 15.55], [0.602, 3.593, 15.569], [-4.709, 3.625, 15.547], [-2.577, 2.565, 15.588], [-0.452, 1.449, 15.58], [-2.548, 7.891, 15.554], [-0.439, 6.794, 15.584], [1.708, 5.708, 15.576], [-3.115, 4.143, 17.356], [-0.971, 3.074, 17.362], [-5.245, 5.206, 17.355], [-0.976, 8.409, 17.362], [1.162, 7.35, 17.362], [-3.108, 9.48, 17.353], [-2.052, 6.274, 17.358], [0.096, 5.21, 17.355], [-4.174, 7.345, 17.352], [-2.582, 2.532, 19.162], [-0.435, 1.472, 19.155], [-4.714, 3.605, 19.156], [-0.436, 6.811, 19.16], [1.7, 5.747, 19.156], [-2.579, 7.879, 19.16], [-1.507, 4.674, 19.146], [0.634, 3.614, 19.14], [-3.652, 5.745, 19.152], [1.185, 7.336, 20.965], [-3.115, 9.495, 20.964], [-0.986, 8.406, 20.954], [0.097, 5.202, 20.938], [-4.188, 7.367, 20.948], [-2.057, 6.268, 20.934], [-0.949, 3.069, 20.927], [-5.26, 5.227, 20.946], [-3.103, 4.132, 20.921]]}}], "notes_on_the_results": {"notes": ["in cells 1, 2, 3 and 4 the two interfaces together are rich in the semiconductor's anions, as the search could choose among a face's endings and add atoms; a real contact with fewer to draw on could have another barrier", "in 2 of its 4 cells the two crystals have mixed, so the interface isn't abrupt: the barrier there is that of the mixed layer found, and not of the contact's own crystal and face, and the interface energy includes the heat of that reaction, as far as this thin cell and short search let it go", "the search could add or remove atoms at the chemical potentials given, as if from a reservoir, and the interface energy includes what that gained; had the two crystals been their only source, with pure elements left over, the same cells would give 1.54 J/m², or less if those elements reacted in turn"]}, "run_times": ["structure search with the learned potential PET-MAD, 5 runs (157 to 198 atoms): 626 to 1,068 s each on 16 vCPUs (AMD EPYC, Intel Xeon).", "r²SCAN relaxation in our DFT code, 4 runs (157 to 198 atoms): 250 to 1,018 s each on 16 vCPUs (AMD EPYC, Intel Xeon).", "r²SCAN single point in our DFT code (161 atoms): 5,506 s on 16 vCPUs (Intel Xeon).", "r²SCAN single point in our DFT code (198 atoms): 899 s on 60 vCPUs (Intel Xeon).", "r²SCAN single point in our DFT code, 2 runs (157 to 168 atoms): 454 to 840 s each on 16 vCPUs (AMD EPYC)."]}